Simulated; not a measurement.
{"formula": "Cr2Ni5Rh2", "space_group": "C2/m", "property": "plasma frequency and Fermi velocity", "method": {"name": "r²SCAN", "program": "The DFT code and BoltzTraP2 26.3.1", "known_error": "In our tests on 28 metals, its plasma frequencies missed the measured ones by 13% in the median and were mostly too high, most of all in the magnets Fe and FeSn, at 1.7 and 2.6 times the measured."}, "notes": ["BoltzTraP2 interpolated the bands from 11268 irreducible k-points. The sums over the Fermi surface are at 300 K, without spin–orbit coupling, averaged over magnetic domains. The plasma frequency is Drude's, unscreened. All electrons are taken to have one mean free path λ, which isn't calculated. Correlations that make electrons heavier are left out.", "These are the figures of the magnetic order that is given, and can change much with that order.", "The remaining notes are on the crystal's structure and ground state.", "r²SCAN puts the magnetic metals Cr, Fe and Co too low in energy beside many of their compounds, so one that has been made can seem unstable, most of all where that element is among its competing phases.", "r²SCAN can give a metal moments that are too large, or that the real one lacks, and can choose the wrong order."], "structure": {"cell": {"a": 10.868, "b": 3.58, "c": 5.735, "beta": 108.2}, "sites": [["Cr", "4i", 0.4414, 0, 0.67], ["Ni", "2a", 0, 0, 0], ["Ni", "4i", 0.2185, 0, 0.3294], ["Ni", "4i", 0.3325, 0, 0.9949], ["Rh", "4i", 0.1137, 0, 0.6732]], "relaxed_in": "r²SCAN", "starting_structure": "a calculated one from the Alexandria database"}, "values": {"plasma_frequency_eV": 2.66, "rms_fermi_velocity_1e5_m_per_s": 1.7, "resistivity_times_mean_free_path_1e-16_ohm_m2": 13.1, "lowest_plasma_frequency_eV": 2.53, "highest_plasma_frequency_eV": 2.81, "resistivity_times_mean_free_path_along_best_axis_1e-16_ohm_m2": 12.4, "resistivity_times_mean_free_path_along_worst_axis_1e-16_ohm_m2": 14.4}, "ground_state": {"method": "r²SCAN", "program": "dft", "energy_above_hull_meV_per_atom": 86, "magnetic_order": "antiferromagnetic"}, "notes_on_the_results": {"notes": ["The plasma frequency is 2.81 eV at 19° from [101], 2.63 along b and 2.53 at 17° from [10−1], with a root mean square of 2.66. On their own k-mesh, these sums have 1.10 states per eV and atom at the Fermi level.", "The resistivity times λ is 12.4 × 10⁻¹⁶ Ω m² at 17° from [101], 12.6 along b and 14.4 at 18° from [10−1], with a harmonic mean of 13.1."]}, "run_times": {"this_property": ["r²SCAN single point with band energies, 72 runs (18 atoms, 512 k-points, spin-polarised): from 75 s to 4.4 min (both of those: bands at 275 k-points) on 16 vCPUs (AMD EPYC), summing to 2.1 h.", "BoltzTraP2, band interpolation and Boltzmann transport, 3 runs (18 atoms, 30 bands): from 6 s (170 irreducible k-points) to 13 s (1,348 irreducible k-points) on 4 vCPUs (AMD EPYC), summing to 27 s.", "BoltzTraP2, band interpolation and Boltzmann transport, 2 runs (18 atoms, 30 bands): 38 s (4,096 irreducible k-points) and 6.5 min (11,268 irreducible k-points) on 32 vCPUs (AMD EPYC).", "Together these used 37 vCPU-hours."]}}